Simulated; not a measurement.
{"formula": "BaSr2Mn2Si4O14", "space_group": "C2", "property": "phonon spectrum", "method": {"name": "harmonic phonons by finite displacements in r²SCAN+U", "program": "The DFT code for the forces and phonopy 4.13 for the interpolation, with our own scripts for the force constants and sums", "known_error": "In our tests of r²SCAN on magnetic insulators, mostly with a U, the highest optical frequency at Γ, without any longitudinal shift, was typically 1% from the measured one and at worst 35% (17 crystals), and the entropy, which lacks the spins' part, up to 22% too low (4)."}, "notes": ["The force constants are from frozen waves at 6 distinct wavevectors, on a superlattice that is at least 10 Å across.", "The LO–TO splitting is from Born charges and ε∞ found by perturbation theory with PBEsol+U, on the crystal as relaxed in PBEsol+U, with a U of 3.9 eV on Mn, so the longitudinal modes and the highest frequency are less sure than the rest.", "The optical frequencies at Γ are without the shift of the longitudinal modes.", "The sums over the modes are given whether or not the crystal survives to each temperature, and leave out anharmonicity, thermal expansion and the spins' part.", "An instability between the calculated wavevectors could be missed, as could a weak one to a uniform strain.", "The Debye temperature is that of a Debye spectrum with the same mean frequency, and can lie far from the usual one, which rests on the sound waves.", "The dispersion's lines are in the reciprocal axes of the conventional cell, and run from Γ up to the wave that doubles the primitive cell. A point with * is interpolated, which is least sure for the lowest branches, and can make a real mode imaginary. At ζ = 0 the longitudinal modes have their shift for that direction.", "Wavevectors q are in the reciprocal axes of the conventional cell.", "The remaining notes are on the crystal's structure and ground state.", "In our tests on oxides, the gap in r²SCAN with a U missed measured ones by 0.5 eV on average, and was about as often too wide as too narrow.", "r²SCAN+U can choose the wrong magnetic order, or give one to a crystal that really has none."], "caution": "The crystal's structure or ground state is in some doubt; see the notes after the results.", "values": {"has_imaginary_modes": false, "highest_frequency_cm-1": 1076, "optical_frequencies_at_gamma_cm-1": [86, 102, 102, 120, 120, 133, 135, 141, 148, 149, 166, 172, 188, 193, 196, 208, 217, 218, 230, 240, 249, 257, 261, 274, 288, 298, 307, 314, 327, 331, 347, 368, 373, 392, 400, 418, 424, 427, 447, 460, 474, 476, 494, 522, 529, 559, 564, 576, 595, 628, 651, 653, 701, 726, 865, 882, 885, 904, 948, 961, 966, 971, 972, 986, 1016, 1032], "highest_longitudinal_frequency_at_gamma_cm-1": 1076, "frequencies_at_zone_boundary_cm-1": {"q = (1, 0, 0)": [33, 68, 72, 83, 86, 94, 110, 120, 126, 132, 141, 153, 155, 162, 176, 184, 196, 200, 202, 209, 225, 232, 237, 255, 260, 267, 273, 287, 298, 320, 331, 333, 341, 342, 366, 375, 391, 396, 405, 413, 443, 450, 472, 475, 492, 508, 524, 525, 558, 564, 588, 613, 630, 648, 659, 699, 723, 862, 870, 911, 953, 956, 964, 967, 973, 975, 990, 1024, 1043], "q = (1/2, 1/2, 0)": [65, 72, 77, 89, 98, 106, 115, 121, 128, 133, 141, 145, 156, 162, 172, 185, 189, 200, 214, 222, 224, 237, 245, 252, 259, 266, 270, 287, 295, 309, 316, 324, 332, 347, 369, 381, 385, 393, 412, 425, 438, 442, 468, 474, 492, 515, 526, 532, 557, 563, 585, 607, 638, 655, 660, 706, 709, 872, 893, 898, 920, 950, 959, 967, 978, 983, 1009, 1020, 1038], "q = (1/2, 1/2, 1/2)": [83, 84, 91, 101, 115, 118, 122, 125, 129, 139, 144, 149, 156, 165, 170, 180, 189, 200, 209, 218, 222, 226, 234, 240, 251, 266, 271, 273, 291, 301, 311, 320, 331, 332, 350, 378, 393, 401, 414, 423, 430, 440, 465, 480, 482, 516, 525, 540, 556, 563, 585, 624, 633, 652, 654, 716, 716, 873, 875, 900, 906, 947, 956, 966, 967, 985, 1014, 1040, 1045], "q = (1, 0, 1/2)": [84, 90, 93, 98, 109, 111, 117, 125, 132, 133, 139, 143, 148, 159, 162, 185, 191, 193, 210, 224, 224, 227, 237, 247, 247, 250, 268, 269, 288, 300, 310, 326, 341, 350, 351, 374, 392, 401, 403, 427, 448, 451, 459, 478, 491, 503, 514, 539, 557, 562, 590, 622, 634, 646, 660, 708, 724, 863, 873, 889, 925, 950, 954, 967, 969, 978, 1008, 1037, 1059], "q = (0, 0, 1/2)": [87, 88, 89, 104, 104, 113, 121, 129, 134, 139, 143, 148, 156, 159, 163, 182, 200, 202, 203, 215, 220, 226, 226, 239, 256, 262, 275, 280, 284, 288, 300, 328, 332, 337, 357, 372, 392, 407, 417, 424, 433, 448, 456, 481, 482, 505, 521, 542, 557, 562, 588, 618, 630, 652, 662, 713, 726, 864, 877, 887, 907, 945, 962, 964, 967, 983, 1001, 1034, 1076]}, "dispersion_cm-1": {"(ζ, 0, 0)": {"ζ = 0": [0, 0, 0, 86, 102, 104, 120, 121, 133, 137, 147, 148, 157, 169, 172, 188, 193, 196, 209, 217, 219, 230, 246, 249, 261, 261, 283, 288, 298, 311, 314, 329, 331, 347, 373, 374, 394, 400, 418, 427, 446, 451, 460, 476, 482, 509, 522, 529, 559, 564, 576, 613, 628, 651, 654, 702, 726, 865, 885, 891, 948, 960, 966, 969, 972, 979, 986, 1031, 1032], "ζ = 1/2*": [21, 41, 68, 85, 92, 98, 110, 120, 130, 137, 141, 153, 157, 165, 170, 189, 194, 197, 209, 213, 217, 230, 242, 254, 263, 264, 277, 288, 301, 312, 319, 333, 336, 344, 366, 382, 385, 403, 411, 420, 448, 449, 463, 477, 486, 514, 518, 529, 559, 564, 582, 613, 629, 649, 657, 700, 724, 864, 874, 904, 950, 960, 963, 969, 972, 977, 988, 1026, 1039], "ζ = 1": [33, 68, 72, 83, 86, 94, 110, 120, 126, 132, 141, 153, 155, 162, 176, 184, 196, 200, 202, 209, 225, 232, 237, 255, 260, 267, 273, 287, 298, 320, 331, 333, 341, 342, 366, 375, 391, 396, 405, 413, 443, 450, 472, 475, 492, 508, 524, 525, 558, 564, 588, 613, 630, 648, 659, 699, 723, 862, 870, 911, 953, 956, 964, 967, 973, 975, 990, 1024, 1043]}, "(0, ζ, 0)": {"ζ = 0": [0, 0, 0, 86, 102, 104, 120, 121, 135, 136, 141, 149, 157, 166, 174, 188, 196, 199, 208, 217, 218, 230, 240, 252, 257, 274, 275, 291, 298, 307, 314, 327, 331, 347, 368, 376, 392, 400, 420, 424, 437, 447, 460, 474, 494, 505, 529, 546, 559, 564, 580, 595, 637, 652, 653, 701, 726, 874, 882, 904, 911, 948, 961, 969, 971, 984, 1016, 1018, 1035], "ζ = 1/2*": [51, 71, 83, 85, 98, 109, 115, 121, 129, 130, 138, 152, 156, 159, 181, 186, 188, 201, 211, 222, 228, 233, 242, 256, 259, 262, 267, 288, 294, 312, 315, 323, 337, 348, 372, 374, 386, 394, 418, 421, 435, 441, 466, 473, 501, 510, 528, 531, 556, 563, 589, 604, 638, 655, 659, 705, 709, 871, 894, 897, 922, 948, 961, 967, 979, 982, 1010, 1018, 1039], "ζ = 1": [33, 68, 72, 83, 86, 94, 110, 120, 126, 132, 141, 153, 155, 162, 176, 184, 196, 200, 202, 209, 225, 232, 237, 255, 260, 267, 273, 287, 298, 320, 331, 333, 341, 342, 366, 375, 391, 396, 405, 413, 443, 450, 472, 475, 492, 508, 524, 525, 558, 564, 588, 613, 630, 648, 659, 699, 723, 862, 870, 911, 953, 956, 964, 967, 973, 975, 990, 1024, 1043]}, "(0, 0, ζ)": {"ζ = 0": [0, 0, 0, 89, 102, 103, 121, 122, 133, 138, 143, 148, 151, 172, 172, 188, 193, 200, 210, 217, 221, 230, 241, 249, 261, 268, 275, 288, 306, 313, 314, 327, 331, 350, 368, 373, 394, 400, 418, 425, 427, 450, 460, 474, 476, 494, 522, 551, 562, 564, 576, 612, 628, 651, 656, 719, 726, 865, 883, 885, 908, 948, 962, 966, 972, 982, 986, 1032, 1071], "ζ = 1/4*": [55, 58, 86, 98, 102, 105, 114, 127, 132, 135, 144, 148, 150, 166, 178, 181, 189, 200, 204, 209, 225, 231, 232, 250, 259, 269, 276, 284, 293, 301, 307, 320, 333, 345, 365, 372, 393, 403, 418, 424, 429, 448, 459, 476, 481, 499, 523, 550, 559, 563, 581, 619, 626, 653, 657, 716, 726, 865, 879, 887, 907, 946, 962, 964, 969, 983, 995, 1032, 1073], "ζ = 1/2": [87, 88, 89, 104, 104, 113, 121, 129, 134, 139, 143, 148, 156, 159, 163, 182, 200, 202, 203, 215, 220, 226, 226, 239, 256, 262, 275, 280, 284, 288, 300, 328, 332, 337, 357, 372, 392, 407, 417, 424, 433, 448, 456, 481, 482, 505, 521, 542, 557, 562, 588, 618, 630, 652, 662, 713, 726, 864, 877, 887, 907, 945, 962, 964, 967, 983, 1001, 1034, 1076]}}, "density_of_states": {"bin_width_cm-1": 100, "percent_of_modes": [6, 19, 16, 13, 11, 9, 6, 3, 4, 9, 4]}, "mean_frequency_cm-1": 437, "mean_frequency_by_element_cm-1": {"Ba": 102, "Sr": 140, "Mn": 277, "Si": 581, "O": 485}, "debye_temperature_of_the_mean_frequency_K": 838, "widest_gap_cm-1": 136, "branch_groups": [{"branches": 53, "range_cm-1": [0, 638], "kinetic_energy_percent": {"O": 60, "Si": 12, "Sr": 11, "Mn": 11}}, {"branches": 2, "range_cm-1": [644, 662], "kinetic_energy_percent": {"O": 62, "Si": 36}}, {"branches": 2, "range_cm-1": [699, 726], "kinetic_energy_percent": {"Si": 53, "O": 47}}, {"branches": 12, "range_cm-1": [862, 1076], "kinetic_energy_percent": {"O": 68, "Si": 32}}], "zero_point_energy_meV_per_atom": 81.2, "vibrational_free_energy_meV_per_atom": {"50 K": 81, "100 K": 80, "200 K": 71, "298 K": 57, "600 K": -22, "1000 K": -179}, "vibrational_entropy_J_per_K_mol_atoms": {"50 K": 1.1, "100 K": 4.3, "200 K": 11.4, "298 K": 17.6, "600 K": 31.6, "1000 K": 43.4}, "isochoric_heat_capacity_J_per_K_mol_atoms": {"50 K": 2.6, "100 K": 7.1, "200 K": 13.5, "298 K": 17.3, "600 K": 22.2, "1000 K": 23.8}, "isochoric_specific_heat_at_298_K_J_per_g_K": 0.524, "mean_on_site_force_constant_N_per_m": {"Ba": 104, "Sr": 118, "Mn": 323, "Si": 720, "O": 292}, "rms_displacement_along_one_axis_at_298_K_Å": {"Ba": 0.085, "Sr": 0.08, "Mn": 0.071, "Si": 0.069, "O": 0.088}, "rms_displacement_along_one_axis_at_0_K_Å": {"Ba": 0.037, "Sr": 0.039, "Mn": 0.039, "Si": 0.041, "O": 0.057}, "rms_displacement_by_axis_at_298_K_Å": {"Ba": {"a": 0.082, "b": 0.084, "c": 0.088}, "Sr": {"a": 0.081, "b": 0.079, "c": 0.08}, "Mn": {"a": 0.075, "b": 0.07, "c": 0.067}, "Si": {"a": 0.07, "b": 0.068, "c": 0.068}, "O": {"a": 0.093, "b": 0.088, "c": 0.083}}}, "structure": {"cell": {"a": 14.665, "b": 7.789, "c": 5.165, "beta": 93.33}, "sites": [["Ba", "2a", 0, 0.0032, 0], ["Sr", "4c", 0.2039, 0.3246, 0.9814], ["Mn", "2a", 0, 0.53, 0], ["Mn", "2b", 0, 0.3366, 0.5], ["Si", "4c", 0.1309, 0.6532, 0.462], ["Si", "4c", 0.1742, 0.0303, 0.5141], ["O", "4c", 0.0599, 0.3533, 0.1929], ["O", "4c", 0.0621, 0.7055, 0.221], ["O", "4c", 0.0966, 0.146, 0.6347], ["O", "4c", 0.099, 0.5141, 0.6688], ["O", "4c", 0.1623, 0.8306, 0.6236], ["O", "4c", 0.184, 0.0348, 0.2088], ["O", "4c", 0.2272, 0.5886, 0.3301]], "relaxed_in": "r²SCAN+U (U = 1.7 eV on Mn)", "starting_structure": "a measured one from the Crystallography Open Database"}, "ground_state": {"method": "r²SCAN+U", "program": "dft", "energy_above_hull_meV_per_atom": 0, "magnetic_order": "ferromagnetic", "kind_of_order_is_decided_in_this_method": false}, "notes_on_the_results": {"notes": ["The zone's boundary is listed only where a wave doubles the cell. The softest mode there has 43% of its kinetic energy on O, 30% on Sr and 21% on Si. O moves furthest.", "The forces are those of its calculated ferromagnetic order at 0 K.", "The remaining notes are on the crystal's structure and ground state.", "The magnetic order is undecided, since the lowest states are too close to rank with confidence."]}, "run_times": {"this_property": ["r²SCAN+U single point, 317 runs (spin-polarised): from 28 s (23 atoms, 96 k-points) to 3.2 min (46 atoms, 48 k-points) on 16 vCPUs (AMD EPYC), summing to 6.6 h.", "PBEsol+U single point, 4 runs (23 atoms, spin-polarised): from 17 s (24 k-points, light settings) to 26 s (36 k-points) on 4 vCPUs (AMD EPYC), summing to 85 s.", "PBEsol+U single point (23 atoms, 147 k-points, spin-polarised): 29 s on 16 vCPUs (AMD EPYC).", "PBEsol+U search for the lowest filling of the orbitals, 2 runs (23 atoms, 9 k-points, spin-polarised, light settings): 12 to 16 s each on 4 vCPUs (AMD EPYC).", "PBEsol+U relaxation (23 atoms, 36 k-points, spin-polarised, 6 steps): 22 s on 16 vCPUs (AMD EPYC).", "PBEsol+U single point with band energies, 3 runs (23 atoms, 147 k-points, spin-polarised): from 29 s (bands at 15 k-points) to 47 s (bands at 79 k-points) on 16 vCPUs (AMD EPYC), summing to 1.8 min.", "PBEsol+U DFPT permittivity and Born charges with their ground state (23 atoms, 60 k-points, 72-point k-mesh for the field's response in a reduced basis, spin-polarised): 4.3 min on 16 vCPUs (AMD EPYC).", "phonopy, phonon spectrum and thermal properties from given force constants (23 atoms): 12 s on 4 vCPUs (AMD EPYC).", "phonopy, phonon density of states from given force constants (23 atoms): 5 s on 4 vCPUs (AMD EPYC).", "phonopy, phonon dispersion from given force constants (23 atoms): 2 s on 4 vCPUs (AMD EPYC).", "Together these used 108 vCPU-hours."]}}